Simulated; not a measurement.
{"formula": "ScIrSi2", "space_group": "Pnma", "property": "relaxed structure and formation energy", "method": {"name": "r²SCAN", "program": "our DFT code", "known_error": "On alloys and other crystals with few anions or none in our tests, it missed measured formation enthalpies by 0.05 eV per atom and volumes by 1.5% on average. Its competing phases and elements may have used any of our builds. Put on one zero, their energies agreed within 0.13 meV per atom in nine of ten, but about one magnetic run in fifty ended in another state."}, "notes": ["A learned potential took the relaxation's first steps, and DFT finished it. No distortion of lower symmetry was looked for, except any that an order of spins or orbitals brings, so the crystal may be unstable against one.", "The values with spin–orbit coupling rest on a further run, with no atom moved. All the others leave it out. In our tests on six compounds, our DFT code and VASP differed by 0.01 eV per atom on average in the coupling's effect on the formation energy.", "The hull is built from a list of measured and predicted phases of these elements, in the same method. Most of those were relaxed by a learned potential and then loosely by DFT, which in a few left the potential's cell as it was.", "In our tests the cohesive energies of 22 transition metals missed by 0.4 eV per atom on average, and a compound carries its elements' errors in proportion.", "The states at the Fermi level are averaged over about 0.1 eV.", "A label such as Si1 counts that element's sites, in the structure's order.", "The formation energy is relative to hcp Sc (ferromagnetic in r²SCAN, unlike the real metal; the moments lower that metal by about 40 meV per Sc atom), fcc Ir and diamond Si.", "Our list of phases has no other structure of this formula, so none was compared."], "values": {"formation_energy_eV_per_atom": -0.939, "energy_above_hull_meV_per_atom": 6, "cohesive_energy_eV_per_atom": 6.06, "band_gap_eV": 0.0, "states_at_fermi_level_per_eV_per_atom": 0.15, "unenhanced_sommerfeld_coefficient_mJ_per_K2_per_mol_of_atoms": 0.34, "density_g_per_cm3": 8.0, "volume_Å3_per_atom": 15.22, "magnetic_order": "none", "formation_energy_with_spin_orbit_eV_per_atom": -0.929, "band_gap_with_spin_orbit_eV": 0.0, "states_at_fermi_level_with_spin_orbit_per_eV_per_atom": 0.14, "dimensions_of_bonding": 3, "is_polar": false, "nearest_neighbours_Å": {"Ir–Si": 2.42, "Sc–Si": 2.75}, "neighbours": {"Sc": "7 Si at 2.75 to 2.86 Å, 5 Ir (1 at 2.85, 2 at 3.00 and 2 at 3.10 Å) and 2 Sc at 3.39 Å", "Ir": "5 Si at 2.42 to 2.54 Å, 5 Sc (1 at 2.85, 2 at 3.00 and 2 at 3.10 Å) and 2 Ir at 2.97 Å [distorted cuboctahedron]", "Si1": "3 Ir (2 at 2.42 and 1 at 2.54 Å), 3 Si (1 at 2.46 and 2 at 2.69 Å) and 3 Sc (1 at 2.75 and 2 at 2.86 Å)", "Si2": "2 Ir at 2.43 and 2.44 Å, 3 Si (1 at 2.46 and 2 at 2.69 Å) and 4 Sc (2 at 2.79 and 2 at 2.80 Å)"}, "lowest_mixture_of_other_formulas": [{"formula": "Sc5Ir4Si10", "space_group": "P4/mbm", "share_of_atoms": 0.594, "formation_energy_eV_per_atom": -0.898, "structure_is_from": "the Materials Project"}, {"formula": "ScIrSi", "space_group": "Pnma", "share_of_atoms": 0.234, "formation_energy_eV_per_atom": -1.234, "structure_is_from": "the Materials Project"}, {"formula": "ScIr3Si7", "space_group": "R-3c", "share_of_atoms": 0.172, "formation_energy_eV_per_atom": -0.715, "structure_is_from": "the Materials Project"}], "energy_above_that_mixture_meV_per_atom": 6}, "structure": {"cell": {"a": 6.321, "b": 4.047, "c": 9.522}, "sites": [["Sc", "4c", 0.2354, 0.25, 0.1852], ["Ir", "4c", 0.0885, 0.25, 0.902], ["Si", "4c", 0.2317, 0.25, 0.4744], ["Si", "4c", 0.4611, 0.25, 0.8399]], "relaxed_in": "r²SCAN", "before_relaxation": {"source": "a calculated one from the Alexandria database", "space_group": "Pnma", "cell": {"a": 6.357, "b": 4.054, "c": 9.572}, "sites": [["Sc", "4c", 0.2362, 0.25, 0.1857], ["Ir", "4c", 0.0885, 0.25, 0.9022], ["Si", "4c", 0.2301, 0.25, 0.4749], ["Si", "4c", 0.4614, 0.25, 0.8392]]}}, "notes_on_the_results": {"notes": ["The relaxed crystal is itself among the listed phases, one built by analogy with a form of ScRhSi₂.", "No lower state came from starting with parallel spins.", "It has no gap, as the valence and conduction bands overlap, by at least 0.59 eV.", "With spin–orbit coupling it has no gap, as the valence and conduction bands overlap by at least 0.54 eV. Without it there is none, as they overlap by at least 0.59 eV. The two overlaps come from different k-points, so a change in them needn't all be the coupling's."]}, "run_times": {"relaxation_and_ground_state": ["The learned potential PET-MAD, first guess at the structure, which DFT may not use (16 atoms): 10 s on 4 vCPUs (AMD EPYC).", "Our DFT code, r²SCAN single point, 2 runs (16 atoms): 13 s (126 k-points, light settings) and 17 s (36 k-points, spin-polarised) on 4 vCPUs (AMD EPYC).", "Our DFT code, r²SCAN single point, 3 runs (16 atoms): from 8 s (126 k-points, spin-polarised, light settings) to 9 s (360 k-points) on 16 vCPUs (AMD EPYC), summing to 26 s.", "Our DFT code, r²SCAN relaxation (16 atoms, 168 k-points, 6 steps): 14 s on 16 vCPUs (AMD EPYC).", "Our DFT code, r²SCAN single point with band energies, 4 runs (16 atoms, 192 k-points): from 6 s (bands at 20 k-points) to 22 s (bands at 538 k-points) on 16 vCPUs (AMD EPYC), summing to 44 s.", "Our DFT code, r²SCAN single point with density of states (16 atoms, 105 k-points, 840-point k-mesh for the density of states): 10 s on 16 vCPUs (AMD EPYC).", "Our DFT code, r²SCAN+SOC single point with density of states (16 atoms, 105 k-points, 840-point k-mesh for the density of states): 45 s on 16 vCPUs (AMD EPYC).", "Our DFT code, r²SCAN+SOC single point with band energies (16 atoms, 105 k-points, bands at 16 k-points): 18 s on 16 vCPUs (AMD EPYC).", "Together these used 45 vCPU-minutes."]}}